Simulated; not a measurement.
{"formula": "HfV2", "space_group": "I4/mmm", "property": "orbital make-up of the electronic states", "method": {"name": "r²SCAN, with Löwdin's projections of the states", "program": "our DFT code", "known_error": "In our tests on 61 crystals, our DFT code and VASP agreed within 0.05 eV on a centre and 1 point on a share nine times in ten, but another choice of orbitals often changes a share by 10 to 60% of itself, and typically moves a centre by 0.1 eV, or by 0.3 for an early metal's d and 0.7 for a metal's p."}, "notes": ["Our DFT code projects the states on free atoms' orbitals, made orthogonal by Löwdin's method, and our own script averages over energy, so counts and shares are approximate.", "A shell's centre is the mean energy of the middle 80% of its filled states, over all its element's atoms, and its marks are the means around their 10% and 90% points. Its count includes its share of the bonds, so a formally empty shell has one too.", "Energies are from the Fermi level, and states are counted down to −17 eV. A shell may have gaps between its marks, so its centre is a mean and needn't be a level. Weight in a distant band can pull a mark far out, and the centre too.", "Densities of states are of both spins, and are converged to about 5%, except beside narrow peaks and in dips. Those at the Fermi level are averaged over about 0.1 eV, so beside a steep edge they take in its tail.", "The rest of the states lies in shells that aren't named, such as most elements' outer s, or in no orbital, as between the atoms. Most metals' empty p shells aren't projected on, so their neighbours' counts and shares take in part of that weight.", "These states are calculated without spin–orbit coupling, which would split Hf 5d.", "The remaining notes are on the crystal's structure and ground state.", "r²SCAN can give a metal moments that are too large, or that the real one lacks, and can choose the wrong order.", "r²SCAN's large moments on V made several metals' volumes over 5% too large in our tests."], "caution": "The crystal's structure or ground state is in some doubt; see the notes after the results.", "structure": {"cell": {"a": 3.239, "c": 9.898}, "sites": [["Hf", "2a", 0, 0, 0], ["V", "4e", 0, 0, 0.325]], "relaxed_in": "r²SCAN", "starting_structure": "a calculated one from the Alexandria database"}, "values": {"filled_shells": {"Hf 5d": {"electrons_per_atom": 3.2, "centre_eV": -1.85, "lower_mark_eV": -3.4, "upper_mark_eV": -0.5}, "V 3d": {"electrons_per_atom": 3.9, "centre_eV": -1.62, "lower_mark_eV": -2.9, "upper_mark_eV": -0.5}}, "states_at_the_fermi_level_per_eV_per_atom": 0.89, "mean_states_per_eV_per_atom_in_ranges_from_the_fermi_level": {"−1.5 to 0 eV": 1.17, "−0.3 to 0 eV": 0.8, "0 to 0.3 eV": 0.91, "0 to 1.5 eV": 0.9}, "shares_at_the_fermi_level_percent": {"V 3d": 61, "Hf 5d": 23, "the rest": 16}, "states_at_the_fermi_level_per_eV_per_atom_of_its_element": {"Hf 5d": 0.62, "V 3d": 0.81}}, "ground_state": {"method": "r²SCAN", "program": "our DFT code", "energy_above_hull_meV_per_atom": 7, "magnetic_order": "antiferromagnetic"}, "notes_on_the_results": {"notes": ["Within 1.5 eV of the Fermi level the density of states, per eV and atom and averaged over about 0.1 eV, is highest (1.98) at the lower end of that range. Within 1.5 eV of the Fermi level it is lowest (0.74) at +1.15 eV.", "The remaining notes are on the crystal's structure and ground state.", "In its magnetic order, a distortion strains the crystal by up to 1.6%, which is averaged out in the structure that is given."]}, "run_times": {"this_property": ["Our DFT code, r²SCAN single point with density of states (6 atoms, 648 k-points, 3,584-point k-mesh for the density of states, spin-polarised): 50 s on 16 vCPUs (Intel Xeon)."]}}